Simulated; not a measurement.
{"formula": "Hf6MnCo5", "space_group": "Cmmm", "property": "orbital make-up of the electronic states", "method": {"name": "r²SCAN, with Löwdin's projections of the states", "program": "our DFT code", "known_error": "In our tests on 61 crystals, our DFT code and VASP agreed within 0.05 eV on a centre and 1 point on a share nine times in ten, but another choice of orbitals often changes a share by 10 to 60% of itself, and typically moves a centre by 0.1 eV, or by 0.3 for an early metal's d and 0.7 for a metal's p."}, "notes": ["Our DFT code projects the states on free atoms' orbitals, made orthogonal by Löwdin's method, and our own script averages over energy, so counts and shares are approximate.", "A shell's centre is the mean energy of the middle 80% of its filled states, over all its element's atoms, and its marks are the means around their 10% and 90% points. Its count includes its share of the bonds, so a formally empty shell has one too.", "Energies are from the Fermi level, and states are counted down to −12 eV, or −17 for Hf 5d. A shell may have gaps between its marks, so its centre is a mean and needn't be a level. Weight in a distant band can pull a mark far out, and the centre too.", "Densities of states are of both spins, and are converged to about 5%, except beside narrow peaks and in dips. Those at the Fermi level are averaged over about 0.1 eV, so beside a steep edge they take in its tail.", "The rest of the states lies in shells that aren't named, such as most elements' outer s, or in no orbital, as between the atoms. Most metals' empty p shells aren't projected on, so their neighbours' counts and shares take in part of that weight.", "These states are calculated without spin–orbit coupling, which would split Hf 5d.", "The remaining notes are on the crystal's structure and ground state.", "r²SCAN puts the magnetic metals Cr, Fe and Co too low in energy beside many of their compounds, so one that has been made can seem unstable, most of all where that element is among its competing phases.", "r²SCAN can give a metal moments that are too large, or that the real one lacks, and can choose the wrong order."], "values": {"filled_shells": {"Hf 5d": {"electrons_per_atom": 3.2, "centre_eV": -2.47, "lower_mark_eV": -4.4, "upper_mark_eV": -0.7}, "Mn 3d": {"electrons_per_atom": 6.0, "centre_eV": -1.2, "lower_mark_eV": -2.8, "upper_mark_eV": -0.6}, "Co 3d": {"electrons_per_atom": 7.8, "centre_eV": -2.37, "lower_mark_eV": -3.7, "upper_mark_eV": -1.2}}, "states_at_the_fermi_level_per_eV_per_atom": 0.47, "mean_states_per_eV_per_atom_in_ranges_from_the_fermi_level": {"−1.5 to 0 eV": 1.03, "−0.3 to 0 eV": 0.46, "0 to 0.3 eV": 0.46, "0 to 1.5 eV": 0.68}, "shares_at_the_fermi_level_percent": {"Hf 5d": 50, "Co 3d": 18, "Mn 3d": 10, "the rest": 21}, "states_at_the_fermi_level_per_eV_per_atom_of_its_element": {"Hf 5d": 0.48, "Mn 3d": 0.59, "Co 3d": 0.21}}, "structure": {"cell": {"a": 4.478, "b": 13.427, "c": 6.306}, "sites": [["Hf", "4k", 0, 0, 0.2467], ["Hf", "8n", 0, 0.3346, 0.2482], ["Mn", "2b", 0.5, 0, 0], ["Co", "2c", 0.5, 0, 0.5], ["Co", "4i", 0, 0.1663, 0], ["Co", "4j", 0, 0.1667, 0.5]], "relaxed_in": "r²SCAN", "starting_structure": "a calculated one from the Alexandria database"}, "ground_state": {"method": "r²SCAN", "program": "our DFT code", "energy_above_hull_meV_per_atom": 28, "magnetic_order": "ferromagnetic"}, "notes_on_the_results": {"notes": ["Within 1.5 eV of the Fermi level the density of states, per eV and atom and averaged over about 0.1 eV, is highest (1.93) at −1.40 eV. Within 1.5 eV of the Fermi level it is lowest (0.43) at +0.35 eV."]}, "run_times": {"this_property": ["Our DFT code, r²SCAN single point with density of states (12 atoms, 486 k-points, 2,816-point k-mesh for the density of states, spin-polarised): 3.2 min on 16 vCPUs (AMD EPYC)."]}}